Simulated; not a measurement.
{"reaction": "[GaMe2Br]2 → 2 GaMe2Br", "what": "Splitting the dimer of bromodimethylgallium, in the gas", "ligands": {"Me": "methyl"}, "about": "Each species is calculated as one uncharged molecule in vacuum, in its lowest form found, whatever its form in a real solid, liquid or vapour. Molecules are chosen to fill series, and some have never been made.", "series": ["Splitting the dimer of MMe2Br, in the gas", "Splitting the dimer of GaBrZ2, in the gas", "Splitting the dimer of GaMe2Z, in the gas"], "method": {"program": "The DFT code, in Gaussian basis sets, with all electrons and scalar relativity (X2C).", "structures": "Shapes, conformers and spins were searched with the learned potential OrbMol-v2. The lowest few of each spin were then relaxed in PBE0-D3(BJ), which also gave the harmonic vibrations. That used x2c-TZVPPall on C and H, and the energies' basis on other atoms.", "energies": "Single points on those structures, each with a search for lower electronic states, in x2c-TZVPPall (quadruple zeta from K on) with added diffuse functions, and with no counterpoise correction. Open shells are unrestricted, and so is a singlet where that lowers it. Each species has the spin that is lowest in ωB97M-V, which is the main method. ωB97M(2) is a double hybrid.", "CCSD(T)": "On restricted Hartree–Fock orbitals, in x2c-TZVPPall, plus MP2's change on going to x2c-QZVPPall with added diffuse functions. Hf to Hg instead have cc-pwCVTZ-PP and cc-pwCVQZ-PP, with core potentials. The valence is correlated, with any shells just under it, and the rest is frozen. It isn't extrapolated to a complete basis.", "thermal_terms": "An ideal gas at 1 bar, of rigid rotors with PBE0-D3(BJ)'s unscaled harmonic vibrations. The entropy of modes under about 100 cm⁻¹ is damped by Grimme's formula. Only one conformer counts, so entropies and free energies of floppy molecules are rough. All the methods share these terms, and the spin–orbit shift.", "charges_and_bond_orders": "Intrinsic charges and spin populations come from the DFT code's own form of intrinsic atomic orbitals, and bond orders are Wiberg–Mayer indices in similar orbitals.", "spin_orbit_coupling": "Only degenerate radicals' first-order lowering is counted, from their PBE0 orbitals, or for a free atom from the DFT code's built-in PBE atom."}, "check_against_measurements": "On 20 measured enthalpies of splitting dimers (halides of Li, Na, K, Al, Ga, In, Sn and Fe, and Al2Me6), ωB97M-V is off by a mean of 5 kJ/mol (3.1%), and passes the marks that were set beforehand. Its changes between like molecules are 14% off, and 28 of the 28 clear ones have the right sign. The other methods' mean errors are PBE0-D3(BJ) 3.7%, r²SCAN-D4 3.7%, ωB97M(2) 2.9%, CCSD(T) 1.5% on 12. CCSD(T)'s leaves out 2 cases with a free Cu atom or opposed spins, withheld by a rule made after this check showed that such values can be far off.", "check_of_the_search": "Of 139 random reactions that were searched again, with 2.5 times the effort and other random starts, 0 of 263 species and 2 of 32 saddles came out over 4 kJ/mol lower. The largest fall in a barrier was 41 kJ/mol (13%). The reaction enthalpies moved by a mean of 0.1 kJ/mol (0.04%). That leaves out 1 whose repeat hadn't ended.", "products_less_reactants": {"enthalpy_at_298_K_kJ_per_mol": {"ωB97M-V": 100.0, "PBE0-D3(BJ)": 102.3, "r²SCAN-D4": 102.7, "ωB97M(2)": 101.0, "CCSD(T)": 103.5}, "agreement": "The 5 values agree on its sign. They span 4 kJ/mol, or 4% of ωB97M-V's.", "its_parts_kJ_per_mol": {"ωB97M-V electronic energy": 105.8, "spin–orbit shift": 0.0, "PBE0-D3(BJ) zero-point energy": -4.8, "heating to 298 K": -1.1}, "PBE0-D3(BJ)_entropy_at_298_K_J_per_mol_K": 186, "ωB97M-V_Gibbs_energy_at_1_bar_kJ_per_mol": {"298 K": 45, "500 K": 6, "700 K": -31}, "D3(BJ)_dispersion's_part_of_PBE0's_value_kJ_per_mol": 21.4}, "ceilings_on_the_rate": {"method": "A rough ceiling, as no path was searched: the equilibrium constant, times the rate at which the two products would rejoin if every collision of hard spheres 5 Å across did so, and at most kT/h. A barrier to rejoining, a change of spin or the need to line up makes the real rate lower, perhaps by powers of ten. It's the forward rate alone, in the high-pressure limit, so a small molecule at a reactor's pressure can be far slower, and a surface far faster. The rates aren't checked against measurements, and an error of 10 kJ/mol changes one 8-fold at 300 °C. The methods share their entropies, whose error can be tenfold too, and isn't in the spread.", "200 °C": {"log10_of_the_rate_per_s": {"ωB97M-V": 8.1, "PBE0-D3(BJ)": 7.8, "r²SCAN-D4": 7.8, "ωB97M(2)": 7.9, "CCSD(T)": 7.7}, "spread_across_methods_in_powers_of_ten": 0.4, "in_ωB97M-V": {"set_by": "the products' parting", "ΔH_kJ_per_mol": 97, "log10_of_the_prefactor_of_exp(−ΔH/RT)_per_s": 18.8}}, "300 °C": {"log10_of_the_rate_per_s": {"ωB97M-V": 9.9, "PBE0-D3(BJ)": 9.7, "r²SCAN-D4": 9.7, "ωB97M(2)": 9.8, "CCSD(T)": 9.6}, "spread_across_methods_in_powers_of_ten": 0.3, "in_ωB97M-V": {"set_by": "the products' parting", "ΔH_kJ_per_mol": 96, "log10_of_the_prefactor_of_exp(−ΔH/RT)_per_s": 18.7}}, "400 °C": {"log10_of_the_rate_per_s": {"ωB97M-V": 11.2, "PBE0-D3(BJ)": 11.1, "r²SCAN-D4": 11.0, "ωB97M(2)": 11.2, "CCSD(T)": 11.0}, "spread_across_methods_in_powers_of_ten": 0.3, "in_ωB97M-V": {"set_by": "the products' parting", "ΔH_kJ_per_mol": 94, "log10_of_the_prefactor_of_exp(−ΔH/RT)_per_s": 18.5}}}, "species": [{"species": "[GaMe2Br]2", "name": "bromodimethylgallium dimer", "formula": "C4H12Br2Ga2", "spin": "singlet", "starts_relaxed": {"by the learned potential": 48, "by DFT, until clearly higher": 2}, "in_PBE0-D3(BJ)": {"bonds_to_the_centre": [{"ligand": "Me", "count": 4, "distances_Å": {"Ga–C": 1.944}, "bond_order": 0.89, "relaxed_force_constant_N_per_m": 243, "ligand's_intrinsic_charge_e": -0.27}, {"ligand": "Br", "count": 2, "binds": "bridging", "distances_Å": {"Ga–Br": [2.537, 2.537]}, "sum_of_those_bonds'_orders": 1.12, "ligand's_intrinsic_charge_e": -0.22}], "angles_degrees": {"Br–Ga–Br": [93], "Br–Ga–C": [105], "C–Ga–C": [135]}, "distance_between_the_centres_Å": 3.497, "bond_order_between_the_centres": 0.04, "centre's_charge_e": {"intrinsic": 0.76, "Bader": 1.34}, "dipole_moment_D": 0.01, "highest_filled_level_eV": -7.54, "orbital_gap_eV": 7.03, "zero_point_energy_kJ_per_mol": 385.1, "entropy_at_298_K_J_per_mol_K": 548, "strongest_harmonic_infrared_bands_[cm⁻¹,km/mol]": [[181, 69], [200, 44], [620, 49], [773, 97], [782, 167]], "atoms_Å": "Ga 0.000 0.000 0.000; C 1.209 -1.507 -0.219; H 2.243 -1.176 -0.116; H 1.007 -2.265 0.539; H 1.079 -1.952 -1.205; C -0.402 1.251 1.433; H -0.764 0.714 2.311; H 0.495 1.809 1.709; H -1.168 1.955 1.111; Br 0.352 1.436 -2.061; Ga -1.909 0.611 -2.866; C -3.113 2.121 -2.641; H -4.148 1.796 -2.753; H -2.902 2.885 -3.391; H -2.987 2.557 -1.650; C -1.513 -0.638 -4.302; H -1.148 -0.100 -5.179; H -2.412 -1.190 -4.580; H -0.750 -1.347 -3.983; Br -2.258 -0.831 -0.808"}}, {"species": "GaMe2Br", "name": "bromodimethylgallium", "formula": "C2H6BrGa", "spin": "singlet", "starts_relaxed": {"by the learned potential": 16, "by DFT, until clearly higher": 1}, "in_PBE0-D3(BJ)": {"bonds_to_the_centre": [{"ligand": "Me", "count": 2, "distances_Å": {"Ga–C": 1.944}, "bond_order": 0.89, "relaxed_force_constant_N_per_m": 242, "ligand's_intrinsic_charge_e": -0.27}, {"ligand": "Br", "count": 1, "distances_Å": {"Ga–Br": 2.314}, "bond_order": 1.0, "relaxed_force_constant_N_per_m": 174, "ligand's_intrinsic_charge_e": -0.32}], "angles_degrees": {"Br–Ga–C": [114], "C–Ga–C": [133]}, "centre's_charge_e": {"intrinsic": 0.86, "Bader": 1.33}, "dipole_moment_D": 2.93, "highest_filled_level_eV": -7.56, "orbital_gap_eV": 6.58, "zero_point_energy_kJ_per_mol": 190.2, "entropy_at_298_K_J_per_mol_K": 367, "strongest_harmonic_infrared_bands_[cm⁻¹,km/mol]": [[277, 39], [551, 16], [617, 39], [750, 28], [785, 87]], "atoms_Å": "Ga 0.000 0.000 0.000; C 0.694 0.568 -1.724; H 0.454 -0.185 -2.476; H 1.782 0.642 -1.671; H 0.283 1.528 -2.034; C -1.283 0.785 1.231; H -1.686 1.726 0.858; H -2.103 0.083 1.395; H -0.800 0.957 2.194; Br 0.877 -2.012 0.733"}}], "notes_on_the_results": {"remarks": ["The dimer is bridged by 2 Br."]}, "run_times": ["search over shapes, conformers and spins, with the learned potential OrbMol-v2, 2 runs (10 to 20 atoms): 29 to 154 s each on 4 vCPUs (AMD EPYC).", "PBE0-D3(BJ) relaxations and vibrations, in the DFT code (20 atoms): 756 s on 8 vCPUs (AMD EPYC).", "single points in four functionals, with PBE0's charges and bond orders, in the DFT code (20 atoms): 261 s on 8 vCPUs (AMD EPYC).", "PBE0-D3(BJ) relaxations and vibrations, in the DFT code (10 atoms): 124 s on 4 vCPUs (AMD EPYC).", "single points in four functionals, with PBE0's charges and bond orders, in the DFT code (10 atoms): 99 s on 4 vCPUs (AMD EPYC).", "CCSD(T) in a triple-zeta basis, and MP2 in a quadruple-zeta one, in the DFT code (20 atoms): 32 s on one H200.", "CCSD(T) in a triple-zeta basis, and MP2 in a quadruple-zeta one, in the DFT code (10 atoms): 51 s on 16 vCPUs (AMD EPYC)."]}